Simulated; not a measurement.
{"formula": "Cs5PbS4", "space_group": "Pmmn", "property": "electric field gradients and quadrupole couplings", "method": {"name": "r²SCAN+rVV10", "program": "dft", "known_error": "In our tests on 74 crystals, none a known magnet or with a U, 83 quadrupole couplings lay typically 10% from the measured ones, but small ones can be far off, and in four salts with nearly degenerate d orbitals Fe's Mössbauer splittings were mostly 1.6 to 3 times too large."}, "notes": ["The gradients are for atoms at rest. Vzz is the tensor's principal value of largest size. A coupling is the size of eQVzz/h, for the isotope's tabulated quadrupole moment Q (Stone, IAEA, INDC(NDS)-0833, 2021). A site's number counts its element's sites in the structure's order.", "Spin–orbit coupling is left out, which can move the gradients at and beside Pb. In our tests it moved some heavy elements' by next to nothing, and Bi's in Bi₂Se₃ by over half.", "We haven't compared a gradient at Pb with measurement, so the known error doesn't cover it.", "The gradients are those of the magnetic state, whose order, uneven filling of the orbitals or slight distortion can give a site a gradient or an asymmetry that the structure's symmetry forbids. Where it makes a site's atoms differ, the largest is given. An NQR line leaves out the hyperfine field of that order, which would split it."], "caution": "Some of these results are doubtful; see the notes after them.", "values": {"sites": {"Cs1": {"Vzz_1e21_V_per_m2": -1.99, "asymmetry": 0.77, "isotope": "133Cs", "quadrupole_coupling_size_MHz": 0.165, "highest_NQR_line_MHz": 0.033}, "Cs2": {"Vzz_1e21_V_per_m2": 10.3, "asymmetry": 0.69, "isotope": "133Cs", "quadrupole_coupling_size_MHz": 0.858, "highest_NQR_line_MHz": 0.175}, "Pb": {"Vzz_1e21_V_per_m2": 5.44, "asymmetry": 0.38}, "S1": {"Vzz_1e21_V_per_m2": 10.9, "asymmetry": 0.16, "Vzz_axis": "towards a neighbouring Pb", "isotope": "33S", "quadrupole_coupling_size_MHz": 18.3, "highest_NQR_line_MHz": 9.19}, "S2": {"Vzz_1e21_V_per_m2": 11.9, "asymmetry": 0.03, "Vzz_axis": "towards a neighbouring Pb", "isotope": "33S", "quadrupole_coupling_size_MHz": 19.9, "highest_NQR_line_MHz": 9.96}}}, "structure": {"origin_choice": 2, "cell": {"a": 10.008, "b": 10.656, "c": 8.276}, "sites": [["Cs", "2a", 0.25, 0.25, 0.143], ["Cs", "8g", 0.0137, 0.5567, 0.2655], ["Pb", "2b", 0.25, 0.75, 0.7833], ["S", "4e", 0.25, 0.5391, 0.9633], ["S", "4f", 0.5236, 0.25, 0.3932]], "relaxed_in": "r²SCAN+rVV10", "starting_structure": "a calculated one from the Alexandria database"}, "ground_state": {"method": "r²SCAN+rVV10", "program": "dft", "energy_above_hull_meV_per_atom": 103, "magnetic_order": "ferromagnetic", "kind_of_order_is_decided_in_this_method": false}, "notes_on_the_results": {"notes": ["By Löwdin's projections, S1's p orbital along the axis of Vzz holds 1.38 electrons, and the two across it 1.68 each on average; S2's p orbital along the axis of Vzz holds 1.39 electrons, and the two across it 1.67 each on average. These counts move charge from anions to cations, so they compare only between sites with like neighbours, and to about 0.03 electron. In our tests such counts followed large changes of a gradient, but not always those of about 10%.", "At Cs1, Cs2 and Pb, a coarser mesh of k-points may change the gradient by up to a quarter, or by 0.04 × 10²¹ V/m² where it is small.", "The remaining notes are on the crystal's structure and ground state.", "The magnetic order is undecided, since a rougher run with opposed spins, which are slight within the atomic spheres, ended near or below parallel spins and wasn't followed up. DFT often gives a metal weak moments that the real one lacks, so this one's may not be real.", "The ground state's bands, in r²SCAN+rVV10, touch or overlap only slightly, and that functional can close a real gap."]}, "run_times": {"this_property": ["r²SCAN+rVV10 single point with electric field gradients, 2 runs (20 atoms, spin-polarised): 37 s (120 k-points) and 2.2 min (250 k-points) on 16 vCPUs.", "r²SCAN+rVV10 single point (20 atoms, 120 k-points, spin-polarised): 1.9 min on 16 vCPUs (Intel Xeon).", "Together these used 75 vCPU-minutes."]}}